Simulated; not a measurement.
{"formula": "TaSe2", "space_group": "R-3m", "property": "one free layer's structure and bands, and the energy to peel it off the crystal", "method": {"name": "r²SCAN+rVV10", "program": "dft", "known_error": "In our tests its exfoliation energies lay within the wide scatter of measurements for three crystals and 35% under the one measurement for a fourth, and of gapless layers only graphene has been compared, whose work function it put 0.3 eV too low."}, "notes": ["The layer's values leave out spin–orbit coupling.", "The shortest contact between the crystal's layers is Se–Se.", "The layer was relaxed with about 14 Å of vacuum between its images, keeping its symmetry, and wasn't tested for distortions or unstable vibrations. Its cell is converged to about 0.3% by its stress, with any steps made between relaxations in fixed cells.", "The space group and the ground state are the bulk crystal's, as are the sizes of the errors in the later notes, though their warnings about the method hold for the layer too."], "caution": "Some of these results are doubtful; see the notes after them.", "structure": {"free_layer": {"layer_group_in_its_standard_setting": "p-3m1", "cell": {"a": 3.49, "b": 3.49, "gamma": 120.0}, "columns": ["element", "x", "y", "height_Å"], "atoms": [["Ta", 0.0, 0.0, 0.0], ["Se", 0.3333, 0.6667, -1.631], ["Se", 0.6667, 0.3333, 1.631]], "relaxed_in": "r²SCAN+rVV10"}, "bulk_crystal": {"cell": {"a": 3.481, "c": 19.314}, "sites": [["Ta", "3a", 0, 0, 0], ["Se", "6c", 0, 0, 0.2486]], "relaxed_in": "r²SCAN+rVV10", "starting_structure": "a calculated one from the Materials Project"}}, "values": {"exfoliation_energy_meV_per_Å2": 22.6, "exfoliation_energy_meV_per_atom": 79, "exfoliation_energy_from_a_better_stacking_meV_per_Å2": 24.2, "layer_band_gap_eV": 0.0, "layer_states_at_fermi_level_per_eV_per_atom": 0.57, "layer_work_function_eV": 4.78, "layer_magnetic_order": "none", "layer_thickness_between_outermost_nuclei_Å": 3.26, "layer_strain_when_freed_percent": 0.3, "layer_spacing_in_the_crystal_Å": 6.44, "shortest_contact_between_layers_Å": 3.75}, "ground_state": {"method": "r²SCAN+rVV10", "program": "dft", "energy_above_hull_meV_per_atom": 38, "magnetic_order": "none"}, "notes_on_the_results": {"notes": ["By an estimate from runs of rigid layers, the crystal would gain 1.6 meV/Å² by sliding its layers to another stacking.", "The remaining notes are on the crystal's structure and ground state.", "The crystal lies 38 meV per atom above another structure of this formula, a measured one (COD 2310532) in space group P6_3/mmc."]}, "run_times": {"this_property": ["r²SCAN+rVV10 single point, 8 runs (3 atoms): from 6 s (256 k-points, cell with vacuum) to 20 s (2,816 k-points) on 4 vCPUs (AMD EPYC), summing to 95 s.", "r²SCAN+rVV10 single point (3 atoms, 2,816 k-points): 15 s on 16 vCPUs (AMD EPYC).", "r²SCAN+rVV10 relaxation in a fixed cell, 3 runs (3 atoms, 256 k-points, cell with vacuum, 4 steps): 10 to 11 s each on 4 vCPUs (AMD EPYC), summing to 32 s.", "r²SCAN+rVV10 single point with band energies (3 atoms, 256 k-points, bands at 168 k-points, cell with vacuum): 12 s on 4 vCPUs (AMD EPYC).", "Together these used 13 vCPU-minutes."]}}